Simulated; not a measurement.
{"title": "Selective deposition: a molecule's loss from a full layer of MeSO₃H [methanesulfonic acid] on bare Mo(110), by heat", "notation": "A star marks what is bound to the surface. Where an atom or a bond is called the face's, it may be the layer's.", "scope": "Only a few sorts of loss were searched, and “the by-product” is whatever leaves the layer. The molecule's going back as it came isn't among them. What a scission leaves on the metal wasn't followed further. No other isomer of what leaves was searched.", "series": [{"series": "Selective deposition: a molecule's loss from a layer of MeSO₃H [methanesulfonic acid] on each surface, by heat", "what_changes": "the surface"}, {"series": "Selective deposition: a molecule's loss from a layer of each inhibitor on bare Mo(110), by heat", "what_changes": "the inhibitor"}], "method": {"slab": "The slab was cut from the bulk crystal, with 4 atomic layers. The lowest 2 are held at the bulk's places. Its pattern was then repeated in a wider cell. It carries a layer of CH₃SO₃ from MeSO₃H, held by O–Mo bonds (MeSO₃H → CH₃SO₃* + ½ H₂), with 9 in the cell, or 5.9 per nm². Learned potentials proposed that packing, and it's full by our own criterion. For each sort of loss up to three molecules were tried, from the half that the potential finds better held (or the nearest pairs, for a disulfide), and the easiest is given. A weaker one may go sooner, and the last ones later. For this record DFT relaxed all but the 44 held atoms of the slab's 160 (Mo₈₈C₉H₂₇S₉O₂₇), in a periodic cell of 12.96 by 13.34 Å at 117° (1.54 nm²) that is 27.5 Å high.", "dft": "Plane-wave PAW DFT, with a cutoff of 540 eV (around which the plane waves fade out), a 2×2 mesh of k-points shifted from Γ by 0.5 and 0.5 of a step, Gaussian smearing of 0.2 eV and a dipole correction. Structures were converged on r²SCAN+rVV10's own forces, to 0.03 eV/Å unless a doubt says otherwise, by our optimiser, in which a learned potential only chooses the next point. Each energy is then a single point with a search for lower electronic states, magnetic ones included. The values in optB88-vdW, rev-vdW-DF2 and RPBE are such single points on r²SCAN+rVV10's structures, and not those methods' own minima or saddles. RPBE has no dispersion term, so can put a state that dispersion binds, as it does a large adsorbed molecule, far too high.", "search_for_reactions": "The sorts of reaction were chosen by rule, from the molecule's groups and the face's sites. Each was searched with the potential PET-MAD (PET-MAD-S 1.6, learned from r²SCAN without spin), with D3(BJ) added, from many conformers at a few sites of each kind, by climbing from half-made bonds and by driving them. DFT followed the likeliest paths of the likeliest sorts, going by their tops and by how firmly their products are held. A product is its own path's, and a lower one may lie at another site. A saddle has a negative curvature in DFT, and was followed down on both sides. No barrier was searched for between the layer and a path's own start. A lower path, or another reaction altogether, may exist.", "warnings": "The optimiser's points go through the program's interface for dynamics, which can warn of a trajectory's energy whenever the search jumps to an unrelated structure. A real change of electronic state at a given structure shows against its single point, and is then listed as a doubt.", "states": "All of these are r²SCAN+rVV10's, unless a key names another method. An atom's number is its place in the cell, and a bonded neighbour is any atom within about 1.3 times the sum of the covalent radii, which at a saddle can be a mere contact. Energies count from the surface before the step, with any arriving gas far away. An imaginary wavenumber is from DFT's curvature along a direction that the optimiser's model gave, so its size is a lower limit. Atoms' moments are Hirshfeld's. The dipole is the whole cell's, and is positive where its positive end is on top. Lists of vibrations hold the other atoms still, and so can give a smaller imaginary one. Positions are those of the molecule and the atoms that hold it, with the vacuum along +z."}, "known_errors": ["This method's transition states missed our check against measurements: r²SCAN+rVV10 put 18 of 19, mostly of small molecules on silicon and metals, lower against the gas than experiments do, and was off by 0.38 eV on average (76% of their mean size, or 3.7 decades in a rate at 250 °C), and rev-vdW-DF2 by 0.30 eV (59%). A second check judged r²SCAN+rVV10's mean errors by pass marks that we fixed beforehand. Its measurements are mostly of small molecules, and its desorptions mostly of weakly bound ones, near 200 K. The 55 free-energy barriers to desorption from metals were 22% off, mostly too high, which passes, but is no better than guessing one value for all (rev-vdW-DF2 was 30% off, mostly too low, and misses). Without Au and Ag r²SCAN+rVV10's error is 32%, which would miss. The 31 on bare oxides and graphite were 18% off, which passes (rev-vdW-DF2 was 29% off, and misses). The 20 prefactors of desorption were 1.5 decades off, mostly too high, which only just passes, but is no better than guessing one value for all. The 16 free-energy barriers to a first reaction on metals were 26% off, mostly too low, which misses (rev-vdW-DF2 was 26% off, mostly too low, and misses). The 14 free-energy barriers to a layer's decomposition on metals were 51% off, mostly too high, which misses, and is no better than guessing one value for all (rev-vdW-DF2 was 50% off, and misses). The worst was four times too high, in a perfect layer that left its fragments no free site, and 3 more layers gave no value. The 10 chances that a precursor reacts at a collision were 4.2 decades off, too high in 8, which misses, and is no better than guessing one value for all (rev-vdW-DF2 was 4.0 decades off, too high in 8, and misses). About half of those references are our estimates from the dose that saturates a face, whereas the calculation is for its best site. The 12 chances that H₂ or CH₄ reacts at a collision with a metal were 1.6 decades off, too high in 12, which passes (rev-vdW-DF2 was 1.0 decades off, too high in 10, and passes). The 43 full layers' densities were 27% off, which misses. On metals the outcome was right for 42 of 43 molecules that react on heating, and 18 of 27 that leave whole, which misses. Another 5 of its slowest cases hadn't ended. No rate was checked for a precursor of Mo, Ru or Hf, on a native oxide, or for any precursor on a layer.", "Outside the rates, energies are electronic ones, extrapolated to no smearing, with no zero-point, thermal or entropy terms and no spin–orbit coupling. They hold for this slab and coverage, and the slab's size wasn't varied for this case.", "The layer is one small, perfect patch, and its neighbours' rearranging adds noise to every energy. A molecule beside a gap, a step or an earlier loss may go much sooner. One that has made further bonds to the face or to its neighbours, which this layer leaves out, may go much later.", "These are calculated steps on ideal slabs, and no forecast of whether or where a film grows, even where the methods agree. A rule that we built on such steps called 22 of 50 published cases of selective deposition rightly (44%), where always saying “no selectivity” gets 25."], "doubts": ["An acid's layer on a metal may also decompose by C–H scission, which wasn't searched, and so may go far sooner than this.", "Some of these results are doubtful; see the notes after them."], "reactions": [{"sort": "S–O scission", "equation": "CH₃O₃S* → CH₃O₂S* + O*", "reacting_bonds": {"where_the_path's_search_began": "with the S brought to a Mo atom bonded to ten Mo and one O, for the third molecule that was tried", "bonds_to_break": ["S106–O107"], "pairs_that_the_search_drew_together": ["S106–Mo81"]}, "outcome": "One saddle was found on the path.", "values": [{"quantity": "energy of the highest saddle, from the surface before it", "eV": {"r²SCAN+rVV10": 1.44, "optB88-vdW": 1.07, "rev-vdW-DF2": 1.11, "RPBE": 1.15}, "agreement": "The slab's 3 methods with dispersion agree on the sign, and span 0.37 eV, or 26% of r²SCAN+rVV10's value. RPBE, without dispersion, has the same sign as r²SCAN+rVV10."}, {"quantity": "reaction energy with all the products on the surface, from the surface before it"}], "states": [{"state": "the path's start", "is": "a minimum", "energy_eV": 0.0, "lengths_Å": {"S106–O107": 1.48, "S106–Mo81": 3.03}}, {"state": "the saddle", "is": "a saddle", "energy_eV": 1.44, "lengths_Å": {"S106–O107": 1.92, "S106–Mo81": 3.11}, "imaginary_wavenumber_per_cm": 558, "bonded_neighbours_Å": {"Mo81": "O108 2.14, 10 Mo at 2.66 to 3.15", "S106": "O108 1.48, O109 1.49, O107 1.92, C105 1.80", "O107": "Mo86 1.86, S106 1.92"}, "bader_charges_e": {"Mo81": 0.3, "S106": 2.41, "O107": -0.87}, "work_function_eV": 3.31, "dipole_e_Å": 1.28}, {"state": "the path's end", "is": "a minimum", "lengths_Å": {"S106–O107": 2.62}, "bonded_neighbours_Å": {"Mo81": "O108 2.06, 10 Mo at 2.70 to 3.18", "S106": "O108 1.54, O109 1.55, C105 1.79", "O107": "Mo86 1.71"}, "bader_charges_e": {"Mo81": 0.36, "S106": 1.98, "O107": -0.85}, "work_function_eV": 3.48, "dipole_e_Å": 1.14}], "vibrations_at_its_top": {"method": "r²SCAN+rVV10, harmonic, with imaginary wavenumbers written as negative", "moving_atoms": "OS", "zero_point_energy_less_the_reactants_eV": -0.08, "wavenumbers_per_cm": [725, 621, 556, 404, 247, -486]}, "positions_Å": {"the saddle": "Mo81 2.73 0.60 12.59; Mo86 -0.01 -0.03 12.72; C105 2.31 -0.68 17.04; S106 1.80 -0.57 15.32; O107 0.11 -0.05 14.57; O108 2.66 0.49 14.73; O109 2.14 -1.90 14.72", "the path's end": "Mo81 2.69 0.56 12.66; Mo86 -0.04 0.01 12.77; C105 2.97 -0.72 17.00; S106 1.97 -0.68 15.52; O107 -0.27 0.16 14.46; O108 2.65 0.45 14.71; O109 2.35 -1.97 14.74"}}, {"sort": "S–C scission", "outcome": "DFT joined no sound path from the reactants to the product. Nor did it find a saddle near the proposed top.", "doubts": ["Some of these results are doubtful; see the notes after them."], "values": [{"quantity": "energy of the constrained top, from the surface before it", "eV": {"r²SCAN+rVV10": 1.5, "optB88-vdW": 1.26, "rev-vdW-DF2": 1.38, "RPBE": 1.19}, "agreement": "The slab's 3 methods with dispersion agree on the sign, and span 0.24 eV, or 16% of r²SCAN+rVV10's value. RPBE, without dispersion, has the same sign as r²SCAN+rVV10."}, {"quantity": "reaction energy with all the products on the surface, from the surface before it"}], "notes": ["Where two minima follow each other on the path, the saddle between them wasn't located. They can differ in conformation or in bonding."], "states": [{"state": "the constrained top", "lengths_Å": {"S130–C129": 3.01, "C129–Mo76": 5.93}, "bonded_neighbours_Å": {"Mo76": "O131 2.07, 10 Mo at 2.66 to 3.19", "C129": "H136 1.08, H135 1.08, H134 1.08", "S130": "O133 1.53, O132 1.55, O131 1.55"}, "bader_charges_e": {"Mo76": 0.37, "C129": -0.13, "S130": 2.62}, "moments_muB": {"cell": 0.99, "Mo76": 0.0, "C129": 0.76, "S130": 0.04}, "work_function_eV": 3.65, "dipole_e_Å": 1.0}, {"state": "the path's end", "is": "a minimum", "lengths_Å": {"S130–C129": 3.61, "C129–Mo76": 6.57}, "bonded_neighbours_Å": {"Mo76": "O131 2.07, 10 Mo at 2.66 to 3.19", "C129": "H135 1.08, H136 1.08, H134 1.08", "S130": "O133 1.53, O132 1.54, O131 1.55"}, "bader_charges_e": {"Mo76": 0.37, "C129": -0.13, "S130": 2.61}, "moments_muB": {"cell": 1.0, "Mo76": 0.0, "C129": 0.8, "S130": 0.0}, "work_function_eV": 3.59, "dipole_e_Å": 1.04, "other_bonds_since_the_reactants": "Mo74–O91 and Mo79–O93 formed, and Mo79–O91 parted"}], "notes_on_the_results": {"doubts": ["Its top is no saddle, but a structure on the way that stands in for one, so it's rough.", "By the path's start, Mo74–O91 and Mo79–O93 formed, and Mo79–O91 parted too. The energies include that.", "A lower electronic state turned up at the path's end, and was relaxed there. The path itself was followed in a higher one.", "At the saddle none of the step's own bonds is clearly forming or breaking: each is either well beyond a bond's length or little changed by the unstable mode, in which H135 moves most. So it's either a very loose saddle or that of another motion on the way, such as a group's turning. Values that rest on it are this path's, and a better path may lie lower.", "The single point of the saddle, whose energy is the one used, lies 0.71 eV below the run that made its structure, so the two are probably in different electronic states."]}}], "rates": {"about": "Rates are by transition-state theory, from each named method's energies on r²SCAN+rVV10's structures, with a value for each temperature. The spread is the range of the methods' logarithms. rev-vdW-DF2 and optB88-vdW are close kin, so their agreement shows little. Gases are ideal, with their translation, rigid rotation, symmetry number and spin. Calculated vibrations are r²SCAN+rVV10's harmonic ones, of the whole molecule and of the surface's light atoms that it engages. A small imaginary one counts as real, and any under 50 cm⁻¹ is raised to that. Estimated vibrations come from a rule of ours, which turns a gas's rigid motions into soft vibrations and is fitted to calculated ones, so their prefactors are only typical ones. On 919 calculated states, most of them outside that fit, it misses the free energy's thermal part by 12% on average (about 13-fold in a rate at 280 °C), and by far more with bulky ligands, so it's shifted to match a like calculated state where there is one. “At once” marks a constant over kT/h, about 10¹³ s⁻¹, where this theory fails and no spread is given. A reaction's rate is how fast an unreacted site is converted for good, if that were its only reaction. A product can fall back until its by-product leaves, or until a further step uses it up, which is assumed to take a second. Only the time that a site spends unreacted is counted, so a rate can exceed that step's. Tunnelling, other conformers and a weakly bound molecule's free gliding are left out, so the spread isn't the whole error. These are single steps on an ideal face, and not rates of growth.", "celsius": [150, 250, 350, 450], "reactions": [{"equation": "CH₃O₃S* → CH₃O₂S* + O*", "note": "By r²SCAN+rVV10 at 150 °C its product mostly falls back, so its rate rests on the assumed further step, and would be higher if that is quicker, as when its parts move apart on the metal or one of them desorbs.", "vibrations": "calculated and estimated", "over_its_transition_state": {"log10_prefactor_per_second_at_250_C": 13.5, "arrhenius_activation_energy_eV_at_250_C": {"r²SCAN+rVV10": 1.41, "rev-vdW-DF2": 1.07, "optB88-vdW": 1.04}, "log10_rate_constant_per_second": {"r²SCAN+rVV10": [0.0, 2.1], "rev-vdW-DF2": [0.7, 4.8, 6.0], "optB88-vdW": [1.1, 3.5, 5.1, 6.2]}}}, {"note": "A constrained structure stands in for its transition state, so its rate is rough. By r²SCAN+rVV10 at 150 °C its product mostly falls back, so its rate rests on the assumed further step, and would be higher if that is quicker, as when its parts move apart on the metal or one of them desorbs.", "vibrations": "estimated", "over_its_transition_state": {"log10_prefactor_per_second_at_250_C": 13.5, "log10_rate_constant_per_second": {"r²SCAN+rVV10": [-3.9, -0.6, 1.7, 3.3], "rev-vdW-DF2": [-2.5, 0.6, 2.6, 4.2], "optB88-vdW": [-1.1, 1.7, 3.6, 4.9], "spread": [2.8, 2.3, 1.9, 1.6]}}}]}, "notes_on_the_results": {"doubts": ["In CH₃O₃S* → CH₃O₂S* + O* nothing was followed to the gas. Its products lie where the path ended, which may be far above their lowest places. So the molecule may decompose nearly as fast as it crosses that top.", "In CH₃O₃S* → CH₃* + O₃S* nothing was followed to the gas. Its products lie where the path ended, which may be far above their lowest places. So the molecule may decompose nearly as fast as it crosses that top."]}, "run_times": ["r²SCAN+rVV10 relaxation, with the learned potential PET-MAD choosing the steps (160 atoms): 274 s on 16 vCPUs (AMD EPYC).", "r²SCAN+rVV10 single point, with a search for lower electronic states, 8 runs (160 atoms): 1,203 to 2,326 s each on 16 vCPUs (AMD EPYC, Intel Xeon).", "search for the step's paths with the learned potential PET-MAD and D3(BJ), 2 runs (160 atoms): 4,677 to 8,783 s each on 32 vCPUs (AMD EPYC, Intel Xeon).", "r²SCAN+rVV10 search for saddles and their ends in the DFT code, with the learned potential PET-MAD choosing the steps, 2 runs (160 atoms): 1,908 to 8,627 s each on 16 vCPUs (AMD EPYC).", "rev-vdW-DF2 single point, with a search for lower electronic states (160 atoms): 665 s on 16 vCPUs (AMD EPYC).", "optB88-vdW single point, with a search for lower electronic states (160 atoms): 688 s on 16 vCPUs (AMD EPYC).", "RPBE single point, with a search for lower electronic states (160 atoms): 1,143 s on 16 vCPUs (Intel Xeon).", "rev-vdW-DF2 single points on 2 structures in the DFT code, with a search for lower electronic states (160 atoms): 2,321 s on 16 vCPUs (AMD EPYC).", "optB88-vdW single points on 2 structures in the DFT code, with a search for lower electronic states (160 atoms): 1,541 s on 16 vCPUs (AMD EPYC).", "RPBE single points on 2 structures in the DFT code, with a search for lower electronic states (160 atoms): 2,210 s on 16 vCPUs (Intel Xeon).", "r²SCAN+rVV10 search for saddles and their ends in the DFT code, with the learned potential PET-MAD choosing the steps (160 atoms): 54,220 s on 32 vCPUs (Intel Xeon).", "r²SCAN+rVV10 relaxation, with the learned potential PET-MAD choosing the steps (160 atoms): 834 s on 32 vCPUs (AMD EPYC).", "r²SCAN+rVV10 single point, with a search for lower electronic states, 2 runs (160 atoms): 529 to 892 s each on 32 vCPUs (AMD EPYC, Intel Xeon).", "r²SCAN+rVV10 search near a path's top in the DFT code, with the learned potential PET-MAD choosing the steps (160 atoms): 642 s on 32 vCPUs (AMD EPYC).", "rev-vdW-DF2 single point, with a search for lower electronic states (160 atoms): 1,028 s on 32 vCPUs (Intel Xeon).", "optB88-vdW single point, with a search for lower electronic states (160 atoms): 853 s on 32 vCPUs (Intel Xeon).", "RPBE single point, with a search for lower electronic states (160 atoms): 264 s on 32 vCPUs (AMD EPYC).", "rev-vdW-DF2 single points on 2 structures in the DFT code, with a search for lower electronic states (160 atoms): 1,862 s on 32 vCPUs (Intel Xeon).", "optB88-vdW single points on 2 structures in the DFT code, with a search for lower electronic states (160 atoms): 1,075 s on 32 vCPUs (Intel Xeon).", "RPBE single points on 2 structures in the DFT code, with a search for lower electronic states (160 atoms): 750 s on 32 vCPUs (AMD EPYC).", "r²SCAN+rVV10 force constants by finite differences in the DFT code, 2 runs (160 atoms): 1,648 to 1,818 s each on 16 vCPUs (Intel Xeon)."]}